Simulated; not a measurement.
{"material": "amorphous Ti₅₂La₄₈ oxide", "family": "optical oxide films and glasses", "design": {"base": "Ti", "second": "La", "second_percent": 48, "third": null, "third_percent": 0, "fourth": null, "fourth_percent": 0}, "nominal_atomic_percent": {"La": 17.39, "O": 63.77, "Ti": 18.84}, "method": "One cell of this glass, which learned potentials quenched from the melt and DFT then relaxed. One cell's values scatter about the glass's. Springs kept the hot anions from pairing. So fast a quench leaves more disorder than a real glass has, and the composition may really crystallise or unmix. VASP then calculated the cells in r²SCAN+rVV10 at one k-point, without spin. A cell counts as relaxed if no force is over 0.15 eV/Å. A learned potential proposes how the ions follow a strain or a field, and directions in which it slides are pinned. That can leave one cell's modulus a fifth too high. The moduli are Voigt's averages, an upper bound. Neighbours are counted within 1.32 times the cation's usual distance to its three nearest anions, and their means are over the cations. The mean bond length averages each kind of bond's median. The formation energy is from the elements' crystals and molecules, whose runs had their own cutoff and k-meshes, with no correction. The electrons' responses are plain r²SCAN's. The spectrum is of independent electrons on a finer mesh, with the empty bands raised by HSE06's shift. Tauc's line is fitted where α is 30,000 to 200,000 per cm, and no gap is given where it ends well below the cells' lowest transitions. The index is at 633 nm, from ε∞ in a finite field, with that spectrum's dispersion.", "check_against_measurements": {"summary": "Against measurements on dense films and bulk glasses of oxides and oxynitrides, this method's mean error, and its root-mean-square error in a change, were: density 1% low and 5% (45 cases); Young's modulus 18% low and 21% (29 cases); index 1% high and 3% (34 cases); dielectric constant κ 3% low and 37% (76 cases); Tauc gap 13% low and 23% (31 cases, and 1 with no value). Over amorphous materials of all sorts, they were 1% high and 2% for 50 bond lengths, and 1% high and 13% for 53 coordination numbers. No formation energy or thermal conductivity was compared.", "properties": {"density": {"bar": "met", "least_change_taken_as_resolved": "12%"}, "Young's modulus": {"bar": "missed, with an error in a change of 21% (23% among films), against a bar of 11% and 64% for predicting no change", "least_change_taken_as_resolved": "26%"}, "refractive index": {"bar": "missed, with an error in a change of 4.1% among films, against a bar of 3.5% and 19% for predicting no change", "least_change_taken_as_resolved": "7%"}, "dielectric constant κ": {"bar": "missed, with an error in a change of 37% (45% among films), against a bar of 15% and 90% for predicting no change", "least_change_taken_as_resolved": "57%"}, "Tauc gap": {"bar": "missed, with an error in a change of 23%, against a bar of 9% and 39% for predicting no change", "least_change_taken_as_resolved": "26%"}, "mean bond length": {"bar": "missed, with an error in a change of 2.7% among films, against a bar of 2% and 22% for predicting no change", "least_change_taken_as_resolved": "4%"}, "mean coordination number": {"bar": "missed, with an error in a change of 13% (15% among films), against a bar of 10% and 69% for predicting no change", "least_change_taken_as_resolved": "17%"}}}, "known_limit": "In the comparison with measurements, five of nine films with much La or Zr had a calculated κ of 1.6 to 1.8 times the measured one, though two of LaLuO₃ had a third too little. So a rise in κ that comes from adding either may not be real.", "atoms_in_the_cell": {"La": 18, "O": 65, "Ti": 19}, "density_g_per_cm3": 5.182, "youngs_modulus_gpa": 78.582, "mean_coordination": 6.324, "mean_bond_length_angstrom": 2.258, "formation_energy_ev_per_atom": -3.589, "bulk_modulus_gpa": 86.6, "shear_modulus_gpa": 29.131, "failures": [], "structure_from_the_learned_potential": {"cubic_cell_side_angstrom": 11.261, "positions_angstrom": {"La": [[4.983, 0.292, 5.555], [1.556, 3.738, 9.843], [6.42, 8.708, 11.203], [9.214, 5.333, 4.909], [8.808, 11.146, 6.884], [1.575, 0.281, 8.007], [2.656, 3.516, 3.285], [10.374, 2.802, 1.527], [5.628, 0.871, 9.534], [5.366, 5.761, 8.555], [4.262, 5.107, 0.637], [6.885, 2.879, 3.046], [8.056, 10.226, 3.445], [1.3, 10.996, 3.573], [2.177, 7.63, 9.95], [2.493, 7.353, 5.939], [3.508, 8.358, 2.282], [10.662, 8.629, 1.24]], "O": [[0.087, 1.317, 6.165], [8.97, 6.159, 7.122], [7.736, 3.354, 0.887], [11.109, 2.132, 8.816], [6.838, 11.118, 0.09], [0.472, 4.496, 2.789], [6.703, 1.315, 7.16], [3.666, 10.785, 3.418], [8.475, 1.251, 9.75], [6.134, 5.06, 10.668], [10.546, 9.725, 3.299], [5.567, 9.597, 2.043], [5.831, 6.777, 1.886], [9.22, 3.224, 3.523], [10.716, 0.645, 0.266], [6.566, 7.432, 6.938], [4.613, 7.265, 4.48], [7.503, 5.282, 3.237], [7.676, 3.806, 8.921], [9.148, 2.583, 7.204], [4.419, 2.099, 2.014], [7.151, 7.566, 4.164], [1.348, 6.855, 7.909], [8.916, 0.804, 4.764], [4.264, 2.604, 10.374], [1.525, 9.799, 1.497], [7.28, 7.04, 9.451], [1.21, 7.683, 3.496], [0.759, 6.748, 0.69], [5.174, 3.652, 7.353], [2.0, 1.069, 10.243], [10.887, 3.765, 5.499], [4.976, 4.463, 3.234], [0.153, 1.746, 3.443], [11.163, 6.793, 5.747], [1.034, 9.432, 5.523], [0.452, 9.543, 10.417], [8.359, 9.397, 8.395], [1.797, 1.113, 1.573], [9.408, 9.106, 5.593], [9.858, 6.852, 3.027], [6.205, 0.637, 3.418], [8.516, 6.05, 0.631], [11.116, 4.618, 8.115], [3.517, 2.23, 5.198], [2.988, 4.901, 5.66], [4.059, 0.19, 7.716], [4.024, 7.68, 0.161], [3.989, 7.53, 8.078], [10.699, 10.587, 8.144], [2.516, 9.553, 8.637], [9.127, 9.764, 10.909], [3.197, 5.351, 9.802], [2.007, 2.908, 7.542], [10.16, 7.605, 8.862], [6.786, 9.991, 5.486], [9.807, 3.819, 10.566], [2.355, 3.542, 0.765], [7.266, 3.756, 5.52], [4.35, 9.271, 6.106], [8.176, 8.56, 1.723], [2.801, 5.878, 2.431], [4.172, 0.097, 0.405], [5.48, 9.753, 9.268], [8.685, 0.831, 1.822]], "Ti": [[9.358, 2.729, 9.146], [7.879, 4.592, 10.904], [3.506, 3.457, 6.516], [5.77, 6.087, 3.509], [3.363, 1.81, 0.483], [4.211, 9.426, 8.024], [0.086, 2.97, 7.061], [10.182, 2.106, 4.669], [1.123, 11.258, 0.242], [7.191, 3.069, 7.131], [8.182, 6.804, 2.252], [0.998, 6.173, 2.403], [10.884, 8.531, 4.802], [6.034, 8.303, 5.459], [4.919, 0.043, 2.173], [10.895, 6.361, 7.58], [10.154, 9.413, 9.346], [8.602, 0.251, 0.118], [8.152, 7.595, 8.042]]}}, "structure_relaxed_by_dft": {"cubic_cell_side_angstrom": 11.255, "positions_angstrom": {"La": [[4.979, 0.291, 5.552], [1.564, 3.754, 9.832], [6.399, 8.684, 11.195], [9.234, 5.332, 4.886], [8.774, 11.151, 6.898], [1.548, 0.282, 7.994], [2.639, 3.499, 3.282], [10.39, 2.772, 1.532], [5.608, 0.857, 9.521], [5.362, 5.769, 8.543], [4.277, 5.082, 0.634], [6.905, 2.867, 3.053], [8.045, 10.217, 3.457], [1.3, 10.989, 3.581], [2.184, 7.631, 9.949], [2.488, 7.343, 5.953], [3.52, 8.342, 2.285], [10.664, 8.646, 1.246]], "O": [[0.111, 1.317, 6.165], [8.975, 6.148, 7.093], [7.694, 3.396, 0.888], [11.102, 2.12, 8.807], [6.823, 11.096, 0.074], [0.466, 4.507, 2.788], [6.676, 1.314, 7.173], [3.668, 10.779, 3.441], [8.475, 1.245, 9.743], [6.14, 5.101, 10.648], [10.544, 9.719, 3.318], [5.556, 9.594, 2.048], [5.795, 6.78, 1.88], [9.238, 3.218, 3.515], [10.705, 0.626, 0.285], [6.572, 7.409, 6.912], [4.616, 7.248, 4.491], [7.509, 5.303, 3.242], [7.682, 3.812, 8.913], [9.125, 2.549, 7.203], [4.404, 2.09, 2.021], [7.144, 7.6, 4.131], [1.364, 6.761, 7.925], [8.93, 0.796, 4.764], [4.286, 2.593, 10.387], [1.546, 9.798, 1.507], [7.298, 7.037, 9.425], [1.24, 7.69, 3.502], [0.794, 6.777, 0.691], [5.161, 3.687, 7.325], [1.996, 1.076, 10.238], [10.866, 3.765, 5.518], [4.99, 4.453, 3.211], [0.188, 1.761, 3.462], [11.183, 6.797, 5.749], [1.033, 9.455, 5.532], [0.448, 9.542, 10.423], [8.351, 9.388, 8.399], [1.782, 1.123, 1.577], [9.405, 9.081, 5.626], [9.867, 6.86, 3.013], [6.196, 0.638, 3.426], [8.514, 6.08, 0.625], [11.059, 4.591, 8.131], [3.498, 2.217, 5.193], [2.968, 4.895, 5.63], [4.035, 0.182, 7.713], [4.028, 7.693, 0.141], [3.978, 7.523, 8.048], [10.678, 10.584, 8.143], [2.469, 9.525, 8.578], [9.118, 9.749, 10.904], [3.209, 5.341, 9.8], [2.011, 2.929, 7.542], [10.176, 7.6, 8.836], [6.786, 9.993, 5.493], [9.817, 3.8, 10.589], [2.337, 3.527, 0.757], [7.283, 3.745, 5.509], [4.349, 9.266, 6.089], [8.17, 8.572, 1.721], [2.807, 5.866, 2.437], [4.148, 0.085, 0.412], [5.445, 9.731, 9.263], [8.651, 0.857, 1.807]], "Ti": [[9.354, 2.734, 9.152], [7.884, 4.623, 10.896], [3.503, 3.461, 6.501], [5.767, 6.076, 3.497], [3.363, 1.8, 0.483], [4.184, 9.43, 8.006], [0.1, 2.971, 7.076], [10.195, 2.101, 4.684], [1.126, 11.252, 0.243], [7.206, 3.064, 7.126], [8.185, 6.822, 2.252], [1.011, 6.182, 2.408], [10.884, 8.542, 4.821], [6.029, 8.302, 5.449], [4.904, 0.047, 2.186], [10.888, 6.343, 7.576], [10.144, 9.4, 9.34], [8.585, 0.241, 0.108], [8.158, 7.59, 8.01]]}}, "run_times": ["melt and quench on the learned potential PET-MAD-S 1.6 (with VASP's single points, to correct its pressure), 6 runs (97 to 102 atoms): 6,020 to 8,951 s each on 4 vCPUs (AMD EPYC).", "r²SCAN+rVV10 relaxation in VASP, 6 runs (97 to 102 atoms): 563 to 2,017 s each on 16 vCPUs (AMD EPYC, Intel Xeon).", "r²SCAN response to a field in VASP, 4 runs (97 to 102 atoms): 1,584 to 3,946 s each on 16 vCPUs (AMD EPYC, Intel Xeon).", "r²SCAN+rVV10 force constants in VASP, 4 runs (97 to 102 atoms): 1,039 to 2,282 s each on 16 vCPUs (AMD EPYC, Intel Xeon).", "r²SCAN+rVV10 elastic constants in VASP, 6 runs (97 to 102 atoms): 1,428 to 3,357 s each on 16 vCPUs (AMD EPYC, Intel Xeon).", "HSE06 levels in VASP, 4 runs (97 to 102 atoms): 513 to 667 s each on 16 vCPUs (AMD EPYC, Intel Xeon).", "r²SCAN optical spectrum in VASP, 4 runs (97 to 102 atoms): 1,009 to 3,195 s each on 16 vCPUs (AMD EPYC, Intel Xeon).", "r²SCAN response to a field in VASP (again, by damped steps, as the Born charges had missed their sum rule) (97 atoms): 1,654 s on 16 vCPUs (Intel Xeon)."]}